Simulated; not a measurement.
{"formula": "CsRbCl2F2", "space_group": "I4mm", "property": "refractive index and optical absorption", "method": {"name": "r²SCAN by independent particles, moved to HSE06's gap, without excitons, local fields, phonons or spin–orbit coupling", "program": "dft", "known_error": "In our tests on 54 crystals with direct gaps over 1.2 eV, it missed the refractive index measured below the gap by 3% on average, while Abbe numbers were about a quarter too high, and absorption near the edge was often only half the measured."}, "notes": ["Local fields, which are strong in a molecule or a molecular ion, would lower the index most along its bonds, and can halve the birefringence.", "The onsets rest on HSE06's gap, which is too narrow in such halides, and leave out excitons, which lower a real edge and so take back part of that error. In our tests on five, that gap lay from 1.5 eV under the measured edge of absorption to 0.3 above it.", "Coordinates of k are in the reciprocal axes of the conventional cell.", "The remaining notes are on the crystal's structure and ground state.", "The gap of a halide in r²SCAN is typically 25 to 35% too narrow, by our tests."], "structure": {"cell": {"a": 4.124, "c": 18.983}, "sites": [["Cs", "2a", 0, 0, 0], ["Rb", "2a", 0, 0, 0.333], ["Cl", "2a", 0, 0, 0.6133], ["Cl", "2a", 0, 0, 0.7239], ["F", "2a", 0, 0, 0.4758], ["F", "2a", 0, 0, 0.8436]], "relaxed_in": "r²SCAN", "starting_structure": "a calculated one from the Open Quantum Materials Database"}, "values": {"refractive_index_at_long_wavelengths": 1.64, "electronic_permittivity": 2.75, "refractive_index_at_589_nm": 1.68, "refractive_index_at_589_nm_by_polarisation": {"across c": 1.49, "along c": 2.06}, "birefringence_at_long_wavelengths": 0.487, "birefringence_at_589_nm": 0.567, "abbe_number": 24, "onset_of_direct_absorption_at_1_per_μm_eV": 4.85, "onset_above_band_gap_eV": 0.2, "onset_of_direct_absorption_at_10_per_μm_eV": 4.95, "direct_absorption_at_589_nm_per_μm": 0, "efficiency_of_an_ideal_solar_cell_0.5_μm_thick_by_direct_absorption_percent": 0.0}, "ground_state": {"method": "r²SCAN", "program": "dft", "energy_above_hull_meV_per_atom": 8, "magnetic_order": "none"}, "notes_on_the_results": {"notes": ["Every transition is moved up by 1.23 eV, which makes the least direct gap 4.71 eV, as in HSE06. The band gap in HSE06 is 4.66 eV, and without phonons nothing is absorbed between the two.", "The transition across r²SCAN's least direct gap, at the zone-boundary point k = (0, 0, 1), is forbidden or nearly so: its Kane energy 2|p|²/m is under 0.01 eV. The first transition at that point whose mean Kane energy is 1 eV or more lies 0.22 eV higher.", "The polarisations' onsets lie close together: their spread, from where one reaches 1 per μm to where all do, is 0.05 eV.", "Up to 12 eV, the mean ε₂, smoothed by 0.1 eV, has peaks of 13 at 5.2 eV, 2.8 at 6.0 eV and 2.3 at 9.4 eV.", "The mean indices, the absorption, its onsets and the efficiency are from n and k averaged over the three principal polarisations, whose permittivities are the eigenvalues of the complex tensor. The electronic permittivity is the mean of those eigenvalues in the static limit, and so needn't be the mean index squared.", "At photon energies where a polarisation has a negative ε₁ and an ε₂ under 0.05, it reflects light and hardly absorbs it, so its k counts as zero in the absorption, the onsets and the efficiency."]}, "run_times": {"this_property": ["HSE06 single point with band energies (6 atoms, 49 k-points, bands at 4 k-points): 5 s on 16 vCPUs (AMD EPYC).", "r²SCAN single point with independent-particle optics (6 atoms, 100 k-points, 50-point k-mesh for the optics, 53 bands, k·p interpolation between the k-points): 18 s on 4 vCPUs (AMD EPYC).", "r²SCAN single point with independent-particle optics (6 atoms, 100 k-points, 1 k-point for the optics, 14 empty bands): 7 s on 4 vCPUs (AMD EPYC).", "Together these used 3.0 vCPU-minutes."]}}